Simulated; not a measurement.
{"formula": "CaCoNb2N4", "space_group": "Cmcm", "property": "electric field gradients and quadrupole couplings", "method": {"name": "r²SCAN", "program": "dft", "known_error": "In our tests on 74 crystals, none a known magnet or with a U, 83 quadrupole couplings lay typically 10% from the measured ones, but small ones can be far off, and in four salts with nearly degenerate d orbitals Fe's Mössbauer splittings were mostly 1.6 to 3 times too large."}, "notes": ["The gradients are for atoms at rest. Vzz is the tensor's principal value of largest size. A coupling is the size of eQVzz/h, for the isotope's tabulated quadrupole moment Q (Stone, IAEA, INDC(NDS)-0833, 2021). A site's number counts its element's sites in the structure's order.", "The gradients are those of the magnetic state, whose order, uneven filling of the orbitals or slight distortion can give a site a gradient or an asymmetry that the structure's symmetry forbids. Where it makes a site's atoms differ, the largest is given. An NQR line leaves out the hyperfine field of that order, which would split it.", "The remaining notes are on the crystal's structure and ground state.", "r²SCAN can give a metal moments that are too large, or that the real one lacks, and can choose the wrong order.", "r²SCAN puts the magnetic metals Cr, Fe and Co too low in energy beside many of their compounds, so this crystal's energy above the hull may be too high."], "caution": "Some of these results are doubtful; see the notes after them.", "structure": {"cell": {"a": 3.127, "b": 10.634, "c": 10.786}, "sites": [["Ca", "4c", 0, 0.1071, 0.25], ["Co", "4c", 0, 0.8396, 0.25], ["Nb", "8f", 0, 0.3691, 0.0521], ["N", "4a", 0, 0, 0], ["N", "4c", 0, 0.4408, 0.25], ["N", "8f", 0, 0.2713, 0.6093]], "relaxed_in": "r²SCAN", "starting_structure": "a calculated one from the Alexandria database"}, "values": {"sites": {"Ca": {"Vzz_1e21_V_per_m2": 2.66, "asymmetry": 0.19, "isotope": "43Ca", "quadrupole_coupling_size_MHz": 2.62, "highest_NQR_line_MHz": 0.56}, "Co": {"Vzz_1e21_V_per_m2": 4.36, "asymmetry": 0.32, "isotope": "59Co", "quadrupole_coupling_size_MHz": 44.3, "highest_NQR_line_MHz": 9.39}, "Nb": {"Vzz_1e21_V_per_m2": -3.12, "asymmetry": 0.76, "Vzz_axis": "towards a neighbouring N", "isotope": "93Nb", "quadrupole_coupling_size_MHz": 24.1, "highest_NQR_line_MHz": 3.83}, "N1": {"Vzz_1e21_V_per_m2": 0.93, "asymmetry": 0.79, "isotope": "14N", "quadrupole_coupling_size_MHz": 0.458, "highest_NQR_line_MHz": 0.435}, "N2": {"Vzz_1e21_V_per_m2": 1.75, "asymmetry": 0.67, "isotope": "14N", "quadrupole_coupling_size_MHz": 0.863, "highest_NQR_line_MHz": 0.792}, "N3": {"Vzz_1e21_V_per_m2": 0.62, "asymmetry": 0.39, "isotope": "14N", "quadrupole_coupling_size_MHz": 0.305, "highest_NQR_line_MHz": 0.258}}}, "ground_state": {"method": "r²SCAN", "program": "dft", "energy_above_hull_meV_per_atom": 46, "magnetic_order": "antiferromagnetic"}, "notes_on_the_results": {"notes": ["By Löwdin's projections, Nb's d orbitals hold 3.68 electrons, and dxy + dx²−y² − (dxz + dyz)/2 − dz² is +0.03, with z along the axis of Vzz. These counts move charge from anions to cations, so they compare only between sites with like neighbours, and to about 0.03 electron. A positive imbalance makes Vzz more positive, but uneven p orbitals, which aren't counted, often outweigh it.", "At Ca, Co, N1, N2 and N3, a coarser mesh of k-points may change the gradient by up to a quarter, or by 0.04 × 10²¹ V/m² where it is small.", "The remaining notes are on the crystal's structure and ground state.", "The ground state's bands, in r²SCAN, touch or overlap only slightly, and that functional can close a real gap."]}, "run_times": {"this_property": ["r²SCAN single point with electric field gradients, 2 runs (16 atoms, spin-polarised): 1.8 min (576 k-points) and 2.9 min (1,200 k-points) on 16 vCPUs (AMD EPYC).", "r²SCAN single point (16 atoms, 576 k-points, spin-polarised): 1.7 min on 16 vCPUs (AMD EPYC).", "Together these used 1.7 vCPU-hours."]}}